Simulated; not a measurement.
{"formula": "Au7Zn2Ga2", "space_group": "C2/m", "property": "Bader charges", "method": {"name": "r²SCAN, with Bader's analysis of the density", "program": "our DFT code", "known_error": "In our tests on over 100 crystals, our DFT code's and VASP's mean charges of an element differed by 0.01 e in the median, and by about 0.3 e at most, in perchlorates, where our DFT code's match a calculation with all the electrons."}, "notes": ["A Bader charge is not an oxidation state: in a salt it's usually smaller, and in an alloy it also counts how the atoms share the space.", "Our own script averages the atoms' charges, and gives any maximum of the density on a bond between two like atoms of a non-metal or metalloid to those atoms.", "Electrons between the atoms, as in an electride, count as an atom's unless the density has a maximum there.", "The values leave out spin–orbit coupling."], "values": {"mean_charges_e": {"Au": -0.33, "Zn": 0.63, "Ga": 0.51}, "mean_basin_volumes_Å3": {"Au": 20.0, "Zn": 12.5, "Ga": 15.5}}, "structure": {"cell": {"a": 6.037, "b": 9.525, "c": 6.969, "beta": 101.57}, "sites": [["Au", "2a", 0, 0, 0], ["Au", "4i", 0.4412, 0, 0.2165], ["Au", "8j", 0.1878, 0.2539, 0.1946], ["Zn", "4h", 0, 0.3099, 0.5], ["Ga", "4i", 0.1174, 0, 0.6661]], "relaxed_in": "r²SCAN", "starting_structure": "a calculated one from the Alexandria database"}, "ground_state": {"method": "r²SCAN", "program": "our DFT code", "energy_above_hull_meV_per_atom": 73, "magnetic_order": "none"}, "run_times": {"this_property": ["Our DFT code, r²SCAN single point with Bader charges (11 atoms, 486 k-points): 30 s on 16 vCPUs (Intel Xeon)."]}}